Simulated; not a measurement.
{"formula": "LaIrPdGe2", "space_group": "P4/nmm", "property": "Mössbauer parameters", "of": {"nucleus": "193Ir"}, "method": {"name": "r²SCAN", "program": "our DFT code", "known_error": "In our tests its isomer shifts missed 7 measured ones by 0.12 mm/s on average, of a range of 2.5, but none was in an alloy."}, "notes": ["The parameters are for atoms at rest. They are calculated with harder PAW data than usual. Velocities are for the γ ray of 73 keV. The splitting has the sign of eQVzz, for the ground level's tabulated quadrupole moment Q of +751 mb (Stone, IAEA, INDC(NDS)-0833, 2021).", "The isomer shift is against Ir metal, from the density at the nucleus by a straight line that is fitted to the measured shifts of 7 sites. So few sites make the known error itself unsure, and five of them are complex ions, which we calculated in salts of our own choice. We have compared this nucleus's splitting with measurement in only one oxide, where they agreed.", "Spin–orbit coupling is left out, which can move the gradients at and beside Ir. In our tests it moved some heavy elements' by next to nothing, and Bi's in Bi₂Se₃ by over half.", "In our repeats, our DFT code's and VASP's largest splittings of this nucleus differed by over a quarter in 8 of 34 crystals."], "structure": {"origin_choice": 2, "cell": {"a": 4.405, "c": 9.892}, "sites": [["La", "2c", 0.25, 0.25, 0.2574], ["Ir", "2c", 0.25, 0.25, 0.6223], ["Pd", "2a", 0.75, 0.25, 0], ["Ge", "2b", 0.75, 0.25, 0.5], ["Ge", "2c", 0.25, 0.25, 0.8681]], "relaxed_in": "r²SCAN", "starting_structure": "a calculated one from the Open Quantum Materials Database"}, "values": {"sites": {"Ir": {"isomer_shift_mm_per_s": 0.63}}}, "ground_state": {"method": "r²SCAN", "program": "our DFT code", "energy_above_hull_meV_per_atom": 0, "magnetic_order": "none"}, "notes_on_the_results": {"notes": ["By Löwdin's projections, Ir's d orbitals hold 8.08 electrons, and dxy + dx²−y² − (dxz + dyz)/2 − dz² is −0.06, with z along the axis of Vzz. These counts move charge from anions to cations, so they compare only between sites with like neighbours, and to about 0.03 electron. A positive imbalance makes Vzz more positive, but uneven p orbitals, which aren't counted, often outweigh it."]}, "run_times": {"this_property": ["Our DFT code, r²SCAN single point with electric field gradients (10 atoms, 2,028 k-points, 800 eV cutoff): 83 s on 16 vCPUs (AMD EPYC).", "Our DFT code, r²SCAN single point with electric field gradients (10 atoms, 968 k-points, 800 eV cutoff): 2.4 min on 4 vCPUs (AMD EPYC).", "Our DFT code, r²SCAN single point (10 atoms, 486 k-points): 37 s on 4 vCPUs (AMD EPYC).", "Together these used 34 vCPU-minutes."]}}